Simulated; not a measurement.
{"formula": "NaAg3F6", "space_group": "Amm2", "property": "refractive index and optical absorption", "method": {"name": "r²SCAN by independent particles, moved to HSE06's gap, without excitons, local fields, phonons or spin–orbit coupling", "program": "dft", "known_error": "We have no test on magnets, and in our tests on 54 other crystals with direct gaps over 1.2 eV, it missed the refractive index measured below the gap by 3% on average."}, "notes": ["In a magnet one shift for all transitions is crude, and those within an ion's own shell, which colour many such crystals, are missing.", "The onsets share the error of HSE06's gap. We have no test on such magnets, and in our tests on 44 magnetic insulators of 3d metals HSE06 missed the measured gap by 0.7 eV on average.", "The remaining notes are on the crystal's structure and ground state.", "r²SCAN can choose the wrong magnetic order, or give one to a crystal that really has none."], "caution": "Some of these results are doubtful; see the notes after them.", "values": {"refractive_index_at_long_wavelengths": 2.85, "electronic_permittivity": 8.67, "refractive_index_at_589_nm": 1.33, "refractive_index_at_589_nm_by_polarisation": {"along a": 1.5, "along b": 1.22, "along c": 1.27}, "birefringence_at_long_wavelengths": 1.791, "birefringence_at_589_nm": 0.277, "abbe_number": null, "onset_of_direct_absorption_at_1_per_μm_eV": 0.77, "onset_above_band_gap_eV": 0.23, "onset_of_direct_absorption_at_10_per_μm_eV": 0.79, "direct_absorption_at_589_nm_per_μm": 20, "efficiency_of_an_ideal_solar_cell_0.5_μm_thick_by_direct_absorption_percent": 14.4}, "structure": {"cell": {"a": 3.703, "b": 7.462, "c": 11.198}, "sites": [["Na", "2a", 0, 0, 0], ["Ag", "2a", 0, 0, 0.491], ["Ag", "4e", 0.5, 0.2403, 0.7435], ["F", "2b", 0.5, 0, 0.1563], ["F", "2b", 0.5, 0, 0.8579], ["F", "4d", 0, 0.2, 0.3661], ["F", "4d", 0, 0.2049, 0.6143]], "relaxed_in": "r²SCAN", "starting_structure": "a calculated one from the Alexandria database"}, "ground_state": {"method": "r²SCAN", "program": "dft", "energy_above_hull_meV_per_atom": 44, "magnetic_order": "antiferromagnetic"}, "notes_on_the_results": {"notes": ["Every transition is moved up by 0.37 eV, which makes the least direct gap 0.77 eV, as in HSE06. The band gap in HSE06 is 0.54 eV, and without phonons nothing is absorbed between the two.", "The transition across r²SCAN's least direct gap is weak: its Kane energy 2|p|²/m is 0.07 eV, as a mean over polarisations (0.00 along a, 0.20 along b and 0.00 along c). No transition at that point up to 3.0 eV higher has a mean Kane energy of 1 eV. But absorption is strong just above that gap, so the transition across the least direct gap doesn't describe the edge.", "The polarisations' onsets lie close together: their spread, from where one reaches 1 per μm to where all do, is 0.05 eV.", "Up to 8 eV, the mean ε₂, smoothed by 0.1 eV, has 5 peaks, of which the lowest in energy and the most prominent are 19 at 0.9 eV, 2.6 at 2.0 eV, 1.8 at 4.2 eV and 1.7 at 7.3 eV.", "Light of 589 nm lies above the direct gap, so the index there is the real part of a complex one, which we haven't tested and which can change fast with the wavelength. The mean index doesn't rise from 656 nm to 486, where it is 1.71 and 1.20, so it has no Abbe number.", "The mean indices, the absorption, its onsets and the efficiency are from n and k averaged over the three principal polarisations, whose permittivities are the eigenvalues of the complex tensor. The electronic permittivity is the mean of those eigenvalues in the static limit, and so needn't be the mean index squared. At 589 nm the three polarisations have indices of 1.22, 1.27 and 1.50, and coefficients 4πk/λ of 44, 14 and 1.4 per μm. Where the polarisations differ much, a real film or powder can be far from their mean, depending on its grains' size and orientation. Strong transitions at lower photon energies push at least one polarisation's ε₁ near or below zero there. Local fields and those transitions' lifetimes would move and weaken that resonance, so the values at this wavelength are only rough.", "Sunlight (AM1.5G) offers 65.1 mA/cm² above the band gap of 0.54 eV, of which a film 500 nm thick on a mirror, with no reflection at its front, absorbs 56.4 by direct transitions. With only the radiative loss of a perfect absorber with that gap, a film's efficiency would be 14.4%.", "Where absorption is strong near so narrow a direct gap, a small error in that gap changes the index greatly, even at long wavelengths. So the index, the permittivity and any birefringence may be far off.", "The remaining notes are on the crystal's structure and ground state.", "The crystal's relaxation began in space group Cmmm with 10 atoms in the primitive cell, and didn't keep that symmetry.", "Without a U, the gap in r²SCAN of a compound with moments on an open d shell can be several times too narrow."]}, "run_times": {"this_property": ["HSE06 single point with band energies, 3 runs (20 atoms, 30 k-points, spin-polarised): from 67 s (bands at 7 k-points) to 3.3 min (bands at 5 k-points) on 16 vCPUs (Intel Xeon), summing to 6.0 min.", "PBEsol+U single point, 2 runs (20 atoms, 8 k-points, spin-polarised): 10 to 11 s each on 4 vCPUs (Intel Xeon).", "PBEsol+U search for the lowest filling of the orbitals (20 atoms, 8 k-points, spin-polarised, light settings): 19 s on 4 vCPUs (Intel Xeon).", "r²SCAN single point with independent-particle optics (20 atoms, 300 k-points, 150-point k-mesh for the optics, 173 bands, k·p interpolation between the k-points, spin-polarised): 2.2 min on 16 vCPUs (Intel Xeon).", "r²SCAN single point with independent-particle optics (20 atoms, 300 k-points, 1 k-point for the optics, 24 empty bands, spin-polarised): 80 s on 16 vCPUs (Intel Xeon).", "Together these used 2.6 vCPU-hours."]}}